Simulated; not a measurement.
{"formula": "VCu6Zn5", "space_group": "Cmmm", "property": "magnetic ground state among collinear orders", "method": {"name": "r²SCAN", "program": "dft", "known_error": "On metals of V to Ni other than oxides and halides in our tests, it told rightly whether a magnet has a net moment or is an antiferromagnet in 82 of 96, made strong magnets' net moments 14% too large on average, and gave moments to 13 of 22 that have no magnetic order. Its competing phases and elements may have used any of our builds. Put on one zero, their energies agreed within 0.13 meV per atom in nine of ten, but about one magnetic run in fifty ended in another state."}, "notes": ["The moments are spins alone, and a site's is that within a sphere whose radius is about 0.4 of its atom's shortest bond.", "A label such as Cu2 counts that element's sites, in the structure's order.", "Plain r²SCAN's moments in the antiferromagnetic metals that we tested were about right where the measured ones are large, but 1 to 2 μB too high where those are about 2 μB or less. Plain r²SCAN also gives moments, small or large, to many metals that have no magnetic order."], "caution": "Some of these results are doubtful; see the notes after them.", "values": {"magnetic_order": "antiferromagnetic", "kind_of_order_is_decided_in_this_method": true, "net_moment_μB_per_formula_unit": 0.0, "site_moments_μB": {"V": [2.02, -2.02], "Cu2": [0.04, -0.04]}, "list_of_orders": [{"order": "the ground state's order (spins opposed in all of the V–V pairs at 4.09 Å, all at 6.05 Å and half at 6.45 Å)", "energy_meV_per_magnetic_atom": -109}, {"order": "spins opposed in none of the V–V pairs at 4.09 Å, none at 6.05 Å and all at 6.45 Å", "energy_meV_per_magnetic_atom": -54}, {"order": "spins opposed in none of the V–V pairs at 4.09 Å, all at 6.05 Å and all at 6.45 Å", "energy_meV_per_magnetic_atom": -16.5}, {"order": "parallel spins", "energy_meV_per_magnetic_atom": 0}]}, "structure": {"cell": {"a": 4.093, "b": 12.234, "c": 6.051}, "sites": [["V", "2a", 0, 0, 0], ["Cu", "4l", 0, 0.5, 0.2569], ["Cu", "8n", 0, 0.1685, 0.2523], ["Zn", "2d", 0, 0, 0.5], ["Zn", "4i", 0, 0.3357, 0], ["Zn", "4j", 0, 0.3341, 0.5]], "relaxed_in": "r²SCAN", "starting_structure": "a calculated one from the Alexandria database"}, "ground_state": {"method": "r²SCAN", "program": "dft", "energy_above_hull_meV_per_atom": 50}, "notes_on_the_results": {"notes": ["By their coarse meshes of k-points, the list's energies can be several meV off.", "Spins are opposed in all of the V–V pairs at 4.09 Å. The spins form alternating (111) layers, 3.3 Å apart.", "This is the lowest state found from 16 collinear starts. The list's distances and energies, per V, are from rougher runs with fewer k-points, on one structure close to the final one. With the two compared states relaxed and with the full k-points, this state lies 85 meV per V below parallel spins. The list leaves out further states, from +24 up.", "In its magnetic order, a distortion strains the crystal by up to 0.3%, which is averaged out in the structure that is given."]}}